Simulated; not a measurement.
{"formula": "ZnBe2S3", "space_group": "Fdd2", "property": "point defect", "of": {"defect": "Li on Zn's site"}, "method": {"name": "HSE06 supercell at one k-point, with the atoms held where r²SCAN left them after a search in PBEsol, and corrected for its size", "program": "VASP 6.6.1, with our DFT code for the band gap and the permittivities, and pydefect 0.10.1 for the correction", "known_error": "Only two deep acceptors' levels were checked, which were 0.06 and 0.13 eV deeper than measured; it binds localised holes less deeply than our study in r²SCAN, by up to 2 eV in the widest gaps."}, "notes": ["Charges from +1 to −1 were calculated, in a supercell of 72 atoms whose images lie 10.0 Å apart. There, at one mean-value k-point, away from Γ, VASP relaxed ten defect structures with PBEsol, and then, with r²SCAN, the best at each charge that the defect held. A relaxation stops, often at its first step in the second functional, once it is predicted to gain under 4 meV more in the first or 8 meV in the second, and that gain is counted. One that runs out of steps may have up to 50 meV left. The size correction (after Kumagai and Oba) uses a static permittivity of 7.7 to 7.8 by axis.", "This Li has no valence electron left to give once the defect's charge is −1, so at +1 the further holes are on the host's atoms. Only the nearest neighbours are listed, so longer bonds may be left out.", "The remaining notes are on the crystal's structure and ground state.", "The gap in r²SCAN is typically 20 to 30% too narrow, by our tests."], "caution": "Some of these results are doubtful; see the notes after them.", "structure": {"cell": {"a": 7.148, "b": 21.424, "c": 10.031}, "sites": [["Zn", "16b", 0.0017, 0.1696, 0], ["Be", "8a", 0, 0, 0.0005], ["Be", "8a", 0, 0, 0.4999], ["Be", "16b", 0.0009, 0.1656, 0.4991], ["S", "16b", 0.0018, 0.2576, 0.1332], ["S", "16b", 0.0161, 0.4212, 0.6233], ["S", "16b", 0.0162, 0.0825, 0.6174]], "relaxed_in": "r²SCAN", "starting_structure": "a calculated one from the Alexandria database"}, "values": {"host_band_gap_eV": 4.1, "stable_charges": [1, 0, -1], "further_charges_may_be_stable": true, "transition_levels": [{"charges": "+1/0", "above_valence_band_eV": null, "below_conduction_band_eV": null}, {"charges": "0/-1", "above_valence_band_eV": null, "below_conduction_band_eV": null}]}, "ground_state": {"method": "r²SCAN", "program": "our DFT code", "energy_above_hull_meV_per_atom": 19, "magnetic_order": "none"}, "notes_on_the_results": {"notes": ["VASP then ran HSE06 on four of the defect's structures and on the perfect cell, with the atoms held. Those are the states that were stable in r²SCAN or might become so, and the hybrid hasn't tested any other charge. The valence-band top is the perfect cell's highest level, moved by r²SCAN's step from its k-point to the true top, and the gap of 4.1 eV is HSE06's by our DFT code.", "A carrier is widely spread in the hybrid. In so small a cell its exchange with itself and the size correction then make its level too deep, so that isn't settled. In our tests such acceptors came out 0.15 to 0.35 eV deeper than measured.", "As the Fermi level rises through the gap, the defect's charge goes from +1 to 0, then −1. (+1/0) isn't settled, and came out 0.15 eV above the valence-band top and 3.95 eV below the conduction-band bottom. (0/−1) isn't settled, and came out 0.34 eV above the valence-band top and 3.76 eV below the conduction-band bottom.", "Counting from the valence-band top, the study from r²SCAN's energies, in the same gap, has (0/−1) at 0.57 eV. That study's energy at a charge of 0 isn't plain r²SCAN's, whose self-interaction tends to spread a carrier. The trapped hole's energy is taken from its orbital, as calculated in the same structure without that carrier.", "At a charge of −1, it has 4 S at 2.33 Å, where Zn had 4 S at 2.31 Å. At a charge of 0, with one unpaired electron and 50% of the atoms' spin on six S, it has 4 S at 2.31 to 2.37 Å, where Zn had 4 S at 2.31 Å. At a charge of +1, it has 4 S at 2.22 to 2.37 Å, where Zn had 4 S at 2.31 Å, and lies 0.5 Å off the site, and one S atom has moved 1.0 Å off its site, and two S have formed a bond of 2.14 Å.", "At a charge of 0 a carrier has a wide orbital, which in so small a cell gains up to 0.11 eV too much by exchange with itself, so it may be bound that much less. With self-interaction taken out, the study in r²SCAN traps a hole 0.57 eV from the valence-band top, at a charge of 0. Methods can differ by half an eV or more on such a carrier, even on one structure.", "No starting structure put a second hole into the first one's distortion, so a state with two may lie lower than any here, which would deepen its level or add one.", "HSE06 often makes so wide a gap too narrow, by a few tenths of an eV or, in the widest, by over 2 eV, so levels may lie further from one edge or both than is given, and one just inside the true gap may be missed."]}, "run_times": {"this_property": ["Our DFT code, r²SCAN single point (24 atoms, 32 k-points): 13 s on 4 vCPUs (Intel Xeon).", "Our DFT code, HSE06 single point with band energies (24 atoms, 15 k-points, bands at 1 k-point): 45 s on 16 vCPUs (AMD EPYC).", "Our DFT code, r²SCAN single point with band energies (24 atoms, 63 k-points, bands at 4 k-points): 18 s on 4 vCPUs (Intel Xeon).", "Our DFT code, r²SCAN DFPT Γ-point phonons, permittivity and Born charges with their ground state (24 atoms, 32 k-points, further k-points of its own for the field's response): 78 s on 16 vCPUs (AMD EPYC).", "pydefect, finite-size charge corrections, 18 runs: 2 to 6 s each on 4 vCPUs (AMD EPYC), summing to 63 s.", "Its runs, timed or not, include those on the perfect crystal, and the semilocal search for the defect's structures."]}}